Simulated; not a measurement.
{"material": "A free film of monoclinic (P2₁/c) HfO2 with (001) faces, 6 layers of cations thick, in a 1×2 cell, at its crystal's own lattice, bare", "series": ["A free film of monoclinic (P2₁/c) HfO2 with (001) faces, 6 layers of cations thick, at its crystal's own lattice, bare. What changes is the cell, in which a larger one allows more reconstructions.", "A free film of a compound in the phase monoclinic (P2₁/c) with (001) faces, 6 layers of cations thick, in a 1×2 cell, at its crystal's own lattice, bare. What changes is the compound."], "method": "Plane-wave PAW DFT in VASP 6.6.1, with static nuclei and a 600 eV cutoff, on a neutral periodic film of Hf24O48 with 14 Å of vacuum and a dipole correction. It was cut from the crystal's r²SCAN+rVV10 structure (indexed on a cell of 5.087, 5.183 and 5.249 Å at 90.0°, 99.3° and 90.0°), with a face of 5.087 × 10.366 Å at 90.0°. Energies are on a 2×1 k-mesh that is shifted off Γ. Levels are on a 2×1 one with Γ, which can miss a band's edge, and so are HSE06's energies, as differences from r²SCAN+rVV10's. One-shot HSE06 is HSE06's energy and levels on r²SCAN+rVV10's orbitals, without self-consistency. There is no vibrational energy, substrate or electrode. The learned potential PET-MAD, with an electrostatic term of ours, relaxed 287 arrangements of a face on 1 cut between the layers of cations, with the inside held, and then 26 whole films. It also relaxed 1 start made from the forms that like films take at another thickness or strain, in a smaller cell or in a like compound. With steps from PET-MAD, r²SCAN+rVV10 relaxed 3 structures, and this is the lowest that keeps the phase. The others ended +0.25 and +0.51 eV from it. No larger cell was searched, and no other phase unless this film or a like one fell into it. Every atom was free, with no symmetry. The other functionals' values are single points on that structure and on its crystal's. By our own marks, a film keeps its phase if at most a twentieth of its middle layers' bonds break, as few are new, and as vectors they lie within 0.42 Å of the crystal's on average. A bond that moves by over 1.2 Å counts as broken.", "known_errors": ["r²SCAN+rVV10's bare surface energies, as means over Wulff shapes, against 17 measured on oxides, nearly all by calorimetry on powders: 28% off on average (our mark is 25%), and 7 are too large in size; the changes between them are 79% off (mark 50%), and 37 of 49 go the right way. This missed our marks. The measurements disagree too: monoclinic ZrO2 has 3.45 J/m² by its heat of solution (Radha et al., 2009), and 1.93 by that of adsorbing water (Drazin and Castro, 2015).", "r²SCAN+rVV10's shifts of the outer atoms, against 18 from diffraction on TiO2, Al2O3, MgO and ZnO: 64% off on average (our mark is 40%), and 12 are too large in size; 16 of 18 have the right sign. This missed our marks.", "The crystals' ionisation energies in HSE06, one-shot or self-consistent, against 9 from photoemission on oxides and GaN: 7% off on average (our mark is 10%), and 3 are too large in size; the changes between them are 71% off (mark 50%), and 24 of 27 go the right way. This missed our marks.", "A search with twice the effort, from another seed, found a lower form, by over 0.02 J/m², in 0 of 40 bare films that keep their phase. The largest gain was 0.00 J/m², or 0% of their mean surface energy.", "The records give the forms so found, but a film with no such start may have missed as much.", "In PBEsol, Quantum ESPRESSO's energies for each area differ from VASP's by 1.1% on average, in 82 of our bare films.", "On average over the 348 of our bare HfO2 films that had both, one-shot HSE06 differs from self-consistent HSE06 by 0.3% in the energy for each area, +0.05 eV (+0.6%) in the ionisation energy and +0.13 eV (+2.5%) in the gap.", "Another code, our DFT code, with its own PAW files, puts the polar, antipolar and tetragonal crystals' r²SCAN+rVV10 energies over the monoclinic's within 2.1 meV per cation of VASP's, and within 3.5%."], "thickness_at_the_crystal's_density_nm": 1.55, "r²SCAN+rVV10_phase": "Of the 84 bonds that its middle has as cut, it has broken 0, and it has made 0 new. As vectors they lie 0.09 Å from the crystal's. The coordination there is 6.7. So it keeps its phase.", "energies": {"about": "The film's energy over that of its crystal, for the area of its two faces, so it's their mean.", "surface_energy_J_per_m2": {"r²SCAN+rVV10": 1.955, "r²SCAN": 1.685, "PBEsol": 1.592, "LDA": 1.87, "one-shot HSE06": 1.507, "HSE06": 1.502, "spread_as_percent_of_the_main_value": 23}, "the_compound's_usual_phase": "monoclinic (P2₁/c)", "the_film's_energy_over_that_phase's_crystal_meV_per_cation": {"r²SCAN+rVV10": 536.1, "r²SCAN": 462.2, "PBEsol": 436.7, "LDA": 512.7, "one-shot HSE06": 413.3, "HSE06": 411.9}}, "r²SCAN+rVV10_stress": {"about": "The film's stress beyond its crystal's, as the mean of its two faces. It's positive where a face would shrink, and x is along the cell's first axis.", "surface_stress_N_per_m": {"xx": -0.29, "yy": 2.19, "xy": 0.06}}, "levels_eV": {"the_top's_vacuum_over_the_bottom's": {"r²SCAN+rVV10": 0.0, "r²SCAN": 0.0, "PBEsol": 0.0, "LDA": 0.0, "HSE06": 0.0}, "about_the_edges": "Against the vacuum beside each face. The film's own edges are its last filled and first empty levels, wherever in the film they lie. The crystal's edges are those of the bulk, placed by the mean potential at the middle layers' cations, so they leave out surface states and confinement.", "the_film's_own_edges": {"r²SCAN+rVV10": {"top": {"ionisation_energy": 8.02, "electron_affinity": 3.37}, "bottom": {"ionisation_energy": 8.02, "electron_affinity": 3.37}, "gap": 4.65}, "one-shot HSE06": {"top": {"ionisation_energy": 8.78, "electron_affinity": 2.9}, "bottom": {"ionisation_energy": 8.78, "electron_affinity": 2.9}, "gap": 5.88}, "HSE06": {"top": {"ionisation_energy": 8.77, "electron_affinity": 3.01}, "bottom": {"ionisation_energy": 8.77, "electron_affinity": 3.01}, "gap": 5.76}}, "the_crystal's_edges": {"r²SCAN+rVV10": {"top": {"ionisation_energy": 8.06, "electron_affinity": 3.51}, "bottom": {"ionisation_energy": 8.06, "electron_affinity": 3.51}, "gap": 4.55}, "one-shot HSE06": {"top": {"ionisation_energy": 8.8, "electron_affinity": 3.04}, "bottom": {"ionisation_energy": 8.8, "electron_affinity": 3.04}, "gap": 5.76}, "HSE06": {"top": {"ionisation_energy": 8.81, "electron_affinity": 3.16}, "bottom": {"ionisation_energy": 8.81, "electron_affinity": 3.16}, "gap": 5.66}}}, "r²SCAN+rVV10_structure": {"about": "Coordinations are Hoppe's effective ones, with their weighted bond lengths. An anion's charge is Bader's, with its hydrogens'. A face's anions are those down to 1.2 Å under its outer layer of cations.", "space_group_within_0.05_A": "P-1", "its_cut_leaves_two_like_faces": true, "the_crystal": {"coordination": 6.8, "bond_A": 2.125, "bader_charge_e": 2.65, "anions": ["8 O on 3 cations at 2.08 Å, -1.30 e", "8 O on 4 cations at 2.19 Å, -1.35 e"]}, "layers_of_cations_from_the_top": {"coordination": [4.9, 6.5, 6.7, 6.7, 6.5, 4.9], "bond_A": [2.041, 2.122, 2.124, 2.124, 2.122, 2.04], "bader_charge_e": [2.58, 2.65, 2.65, 2.65, 2.65, 2.58]}, "spacings_between_them_A": [2.61, 2.614, 2.614, 2.614, 2.61], "their_changes_from_the_crystal's_percent": [0.8, 0.9, 0.9, 0.9, 0.8], "each_face's_anions_and_any_foreign_ones_inside": {"top": ["4 O on 2 cations at 1.97 Å, -1.23 e", "2 O on 3 cations at 2.10 Å, -1.32 e", "1 O on 4 cations at 2.23 Å, -1.38 e"], "bottom": ["4 O on 2 cations at 1.97 Å, -1.23 e", "2 O on 3 cations at 2.10 Å, -1.32 e", "1 O on 4 cations at 2.23 Å, -1.38 e"]}, "cell_A": [[5.087, 0.0, 0.0], [0.0, 10.366, 0.0], [0.0, 0.0, 29.3]], "fractional_positions": {"O": "0.3241 0.3147 0.7617; 0.3674 0.8720 0.7591; 0.2181 0.5861 0.7543; 0.8938 0.0883 0.7507; 0.8029 0.3497 0.7071; 0.8484 0.8304 0.7069; 0.4298 0.1216 0.6864; 0.4923 0.6197 0.6810; 0.3316 0.3775 0.6731; 0.3974 0.8776 0.6701; 0.9699 0.1543 0.6538; 0.0234 0.6622 0.6538; 0.9135 0.9104 0.6158; 0.9010 0.4123 0.6158; 0.5408 0.1303 0.5949; 0.5479 0.6286 0.5919; 0.4475 0.3719 0.5850; 0.4526 0.8725 0.5840; 0.0872 0.0889 0.5635; 0.0869 0.5880 0.5625; 0.9895 0.8368 0.5268; 0.9922 0.3375 0.5262; 0.6303 0.1217 0.5047; 0.6306 0.6213 0.5040; 0.5349 0.8788 0.4960; 0.5352 0.3783 0.4953; 0.1732 0.1626 0.4738; 0.1759 0.6632 0.4732; 0.0786 0.9120 0.4375; 0.0783 0.4111 0.4364; 0.7129 0.6275 0.4160; 0.7179 0.1282 0.4151; 0.6175 0.8715 0.4081; 0.6246 0.3697 0.4051; 0.2644 0.0878 0.3843; 0.2518 0.5898 0.3842; 0.1421 0.8379 0.3462; 0.1957 0.3459 0.3462; 0.7681 0.6225 0.3299; 0.8339 0.1227 0.3270; 0.6731 0.8805 0.3190; 0.7357 0.3785 0.3136; 0.3170 0.6697 0.2931; 0.3626 0.1505 0.2929; 0.2717 0.4119 0.2493; 0.9475 0.9141 0.2457; 0.7980 0.6282 0.2409; 0.8415 0.1855 0.2383", "Hf": "0.4821 0.4593 0.7305; 0.6144 0.9758 0.7253; 0.0955 0.2199 0.7191; 0.2025 0.7422 0.7167; 0.6603 0.2755 0.6425; 0.6895 0.7626 0.6402; 0.2366 0.0220 0.6271; 0.2372 0.5235 0.6256; 0.7564 0.9784 0.5524; 0.7559 0.4781 0.5515; 0.3226 0.2288 0.5375; 0.3252 0.7306 0.5370; 0.8403 0.7695 0.4630; 0.8428 0.2713 0.4625; 0.4095 0.0219 0.4485; 0.4091 0.5217 0.4476; 0.9281 0.9767 0.3744; 0.9288 0.4781 0.3729; 0.4759 0.7376 0.3598; 0.5052 0.2246 0.3576; 0.9630 0.7579 0.2833; 0.0701 0.2802 0.2809; 0.5511 0.5244 0.2747; 0.6835 0.0409 0.2696"}}, "run_times": ["a crystal's r²SCAN+rVV10 relaxation in VASP, with steps from PET-MAD (12 atoms): 473 s on 16 vCPUs (AMD EPYC).", "a search of the faces with the learned potential PET-MAD, 4 runs (36 to 72 atoms): 132 to 451 s each on 16 vCPUs (AMD EPYC, Intel Xeon).", "a film's r²SCAN+rVV10 relaxation in VASP, with steps from PET-MAD, 4 runs (36 to 72 atoms): 607 to 1,117 s each on 16 vCPUs (AMD EPYC, Intel Xeon).", "relaxations with the learned potential PET-MAD, 2 runs (36 to 72 atoms): 30 to 38 s each on 8 vCPUs (AMD EPYC).", "a film's single points in VASP, in r²SCAN+rVV10, r²SCAN, PBEsol and the LDA, with Bader's charges by critic2 (72 atoms): 1,476 s on 16 vCPUs (AMD EPYC).", "a film's one-shot HSE06 single point in VASP, after one in r²SCAN+rVV10 (72 atoms): 982 s on 16 vCPUs (Intel Xeon).", "a film's HSE06 single point in VASP, after one in r²SCAN+rVV10 (72 atoms): 4,068 s on 32 vCPUs (AMD EPYC).", "a crystal's single points in VASP, in r²SCAN+rVV10, r²SCAN, PBEsol and the LDA, with Bader's charges by critic2 (24 atoms): 461 s on 8 vCPUs (AMD EPYC).", "a crystal's one-shot HSE06 single point in VASP, after one in r²SCAN+rVV10 (24 atoms): 163 s on 16 vCPUs (AMD EPYC).", "a crystal's HSE06 single point in VASP, after one in r²SCAN+rVV10, 2 runs (12 to 24 atoms): 583 to 617 s each on 32 vCPUs (AMD EPYC).", "a crystal's single points in VASP, in r²SCAN+rVV10, r²SCAN, PBEsol and the LDA, with Bader's charges by critic2 (12 atoms): 176 s on 16 vCPUs (AMD EPYC).", "a crystal's one-shot HSE06 single point in VASP, after one in r²SCAN+rVV10 (12 atoms): 135 s on 8 vCPUs (AMD EPYC)."]}